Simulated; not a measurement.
{"formula": "YOF", "space_group": "Pnma", "property": "point defect", "of": {"defect": "interstitial Y"}, "method": {"name": "DD-RSH-CAM supercell at one k-point, with the atoms held where r²SCAN left them after a search in PBEsol, and corrected for its size", "program": "VASP 6.6.1, with our DFT code for the band gap and the permittivities, and pydefect 0.10.1 for the correction"}, "notes": ["Charges from +3 to −1 were calculated, in a supercell of 96 atoms whose images lie 11.0 Å apart. There, at one mean-value k-point, away from Γ, VASP relaxed 15 defect structures with PBEsol, and then, with r²SCAN, the best at each charge that the defect held. A relaxation stops, often at its first step in the second functional, once it is predicted to gain under 4 meV more in the first or 8 meV in the second, and that gain is counted. One that runs out of steps may have up to 50 meV left. The size correction (after Kumagai and Oba) uses a static permittivity of 8.4 to 13.8 by axis.", "Each charge's spin was chosen at a k-point that splits degenerate levels, and in PBEsol unless another came close there, so a higher one may be the true one. Only its likeliest places were calculated, so a lower one may have been missed. Only the nearest neighbours are listed, so longer bonds may be left out.", "The remaining notes are on the crystal's structure and ground state.", "The gap in r²SCAN is typically 20 to 30% too narrow, by our tests."], "caution": "Some of these results are doubtful; see the notes after them.", "values": {"host_band_gap_eV": 8.51, "stable_charges": [3, 2, 1, 0, -1], "transition_levels": [{"charges": "+3/+2", "above_valence_band_eV": 5.65, "below_conduction_band_eV": 2.86}, {"charges": "+2/+1", "above_valence_band_eV": 5.95, "below_conduction_band_eV": 2.56}, {"charges": "+1/0", "above_valence_band_eV": 7.25, "below_conduction_band_eV": 1.26}, {"charges": "0/-1", "above_valence_band_eV": 7.68, "below_conduction_band_eV": 0.83}]}, "structure": {"cell": {"a": 10.961, "b": 3.697, "c": 4.064}, "sites": [["Y", "4c", 0.1014, 0.25, 0.2467], ["O", "4c", 0.0165, 0.25, 0.7449], ["F", "4c", 0.2736, 0.25, 0.5884]], "relaxed_in": "r²SCAN", "starting_structure": "a calculated one from the Alexandria database"}, "ground_state": {"method": "r²SCAN", "program": "our DFT code", "energy_above_hull_meV_per_atom": 19, "magnetic_order": "none"}, "notes_on_the_results": {"notes": ["VASP then ran DD-RSH-CAM on five of the defect's structures and on the perfect cell, with the atoms held. Those are the states that were stable in r²SCAN or might become so, and the hybrid hasn't tested any other charge. The valence-band top is the perfect cell's highest level, moved by r²SCAN's step from its k-point to the true top, and the gap of 8.5 eV is DD-RSH-CAM's by our DFT code. DD-RSH-CAM's share of exact exchange falls from 100% at short range to 32% at long range, which is the inverse of the crystal's electronic permittivity, and is half way between at 0.3 Å.", "As the Fermi level rises through the gap, the defect's charge goes from +3 to +2, then +1, then 0, then −1. (+3/+2) lies 5.65 eV above the valence-band top and 2.86 eV below the conduction-band bottom. (+2/+1) lies 5.95 eV above the valence-band top and 2.56 eV below the conduction-band bottom. (+1/0) lies 7.25 eV above the valence-band top and 1.26 eV below the conduction-band bottom. (0/−1) lies 7.68 eV above the valence-band top and 0.83 eV below the conduction-band bottom.", "Counting from the valence-band top, the study from r²SCAN's energies, in HSE06's gap of 6.7 eV, has (+3/+2) at 4.05 eV; (+2/+1) at 4.44 eV; (+1/0) at 5.52 eV; (0/−1) at 5.93 eV. That puts (+3/+2) 2.61 eV, (+2/+1) 2.21 eV, (+1/0) 1.13 eV and (0/−1) 0.72 eV below HSE06's conduction-band bottom.", "At a charge of +3, it has 3 O at 2.13 to 2.20 Å and 4 F at 2.21 to 2.36 Å. At a charge of +2, with one unpaired electron and 76% of the atoms' spin on two Y, it has 4 O at 2.22 to 2.52 Å and 4 F at 2.22 to 2.41 Å. At a charge of +1, with two unpaired electrons and 51% of the atoms' spin on one Y, it has 4 F at 2.29 to 2.48 Å and 4 O at 2.30 to 2.53 Å. At a charge of 0, with one unpaired electron and 41% of the atoms' spin on one Y, it has 4 O at 2.31 to 2.53 Å and 4 F at 2.32 to 2.53 Å. At a charge of −1, it has 4 O at 2.31 to 2.50 Å, 4 F at 2.37 to 2.55 Å and 1 Y at 2.81 Å.", "In the study in r²SCAN, the last electron at a charge of −1 is bound hardly more deeply, if at all, than one that traps itself in the perfect crystal, which gains 0.69 eV with its self-interaction avoided. So it may belong or pass to the host, and that charge may not be stable. In our tests on nine oxides of Zn, Cd or main-group metals, DD-RSH-CAM's gap was always wider than the measured one, by 0.7 eV on average. So this gap may be too wide, and levels may lie nearer one edge or both than is given.", "The remaining notes are on the crystal's structure and ground state.", "The crystal lies 19 meV per atom above another structure of this formula, a measured one (COD 2106385) in space group R-3m."], "on_the_method": {"known_error": "This sort of defect wasn't checked systematically, but donors' levels deeper than 0.1 eV were 0.4 eV from measured ones on average, and anion vacancies' 0.2 eV."}}, "run_times": {"this_property": ["Our DFT code, r²SCAN DFPT permittivity and Born charges with their ground state (12 atoms, 60 k-points, further k-points of its own for the field's response): 8 s on 16 vCPUs (AMD EPYC).", "Our DFT code, RPA@r²SCAN dielectric matrix at one q-point with its ground state (12 atoms, 4 k-points, 687 empty bands, 150 eV screening cutoff): 11 s on 16 vCPUs (Intel Xeon).", "Our DFT code, DD-RSH-CAM single point (12 atoms, 36 k-points): 19 s on 16 vCPUs (Intel Xeon).", "Our DFT code, r²SCAN single point (12 atoms, 60 k-points): 7 s on 4 vCPUs (AMD EPYC).", "Our DFT code, HSE06 single point (12 atoms, 36 k-points): 25 s on 16 vCPUs (AMD EPYC).", "Our DFT code, r²SCAN single point with band energies (12 atoms, 120 k-points, bands at 4 k-points): 13 s on 4 vCPUs (AMD EPYC).", "Our DFT code, r²SCAN DFPT Γ-point phonons, permittivity and Born charges with their ground state (12 atoms, 60 k-points, further k-points of its own for the field's response): 19 s on 16 vCPUs (AMD EPYC).", "pydefect, finite-size charge corrections, 22 runs: 2 to 4 s each on 4 vCPUs, summing to 58 s.", "Its runs, timed or not, include those on the perfect crystal, and the semilocal search for the defect's structures."]}}